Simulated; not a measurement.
{"formula": "Sr2BiAlO6", "space_group": "P2_1/c", "property": "spin–orbit splittings at the band edges", "method": {"name": "r²SCAN with spin–orbit coupling", "program": "dft", "known_error": "In our tests on 11 semiconductors with no atom heavier than tellurium, r²SCAN's split-off energies were typically 5% under the measured ones (in Carrier and Wei, arXiv:cond-mat/0403409), while its gaps are usually too narrow, and its spin splittings have had only one test against measurement (Sakano et al., arXiv:1205.3005)."}, "notes": ["The bands, and so the gap, were made self-consistent with spin–orbit coupling, with no atom moved.", "The crystal has an inversion, which with time reversal keeps every level twofold, so no band's spins are split.", "Coordinates of k are in the reciprocal axes of the conventional cell.", "The remaining notes are on the crystal's structure and ground state.", "The gap in r²SCAN is typically 20 to 30% too narrow, by our tests."], "structure": {"cell": {"a": 5.636, "b": 5.608, "c": 9.721, "beta": 125.3}, "sites": [["Sr", "4e", 0.2544, 0.0162, 0.751], ["Bi", "2a", 0, 0, 0], ["Al", "2d", 0.5, 0, 0.5], ["O", "4e", 0.2053, 0.0057, 0.2605], ["O", "4e", 0.2669, 0.7176, 0.0288], ["O", "4e", 0.3122, 0.2373, 0.029]], "relaxed_in": "r²SCAN", "starting_structure": "a calculated one from the Alexandria database"}, "values": {"r²SCAN_gap_without_the_coupling_eV": 1.52, "r²SCAN_gap_with_the_coupling_eV": 1.55, "valence_top_at": "zone-boundary point k = (0.5, 0.5, −0.5)", "conduction_bottom_at": "Γ", "valence_spin_splitting_meV": 0, "valence_spin_splitting_coefficient_α_eV_Å": 0, "conduction_spin_splitting_meV": 0, "conduction_spin_splitting_coefficient_α_eV_Å": 0}, "ground_state": {"method": "r²SCAN", "program": "dft", "energy_above_hull_meV_per_atom": 21, "magnetic_order": "none"}, "notes_on_the_results": {"notes": ["Without the coupling, neither edge is a threefold level that lies clear of the other bands, so no split-off energy is given."]}, "run_times": {"this_property": ["r²SCAN+SOC single point with band energies (20 atoms, 36 k-points, with a search for the band edges over many further k-points): 20 s on 16 vCPUs (AMD EPYC)."]}}